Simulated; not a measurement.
{"formula": "La4Cu3MoO12", "space_group": "P2_1/m", "property": "effective masses", "method": {"name": "r²SCAN without spin–orbit coupling or phonons, as the bare bands' conductivity masses, averaged over each edge's carriers at 300 K", "program": "The DFT code and BoltzTraP2 26.3.1", "known_error": "We have no test on magnets or on bands as narrow as its electrons' and holes', whose masses depend strongly on the functional, and whose real carriers often hop as small polarons."}, "notes": ["A carrier's mass is the harmonic mean over directions.", "The distance to the next band is the least at one k-point, among the states within 0.1 eV of the edge.", "The moments are held in their order, which a real crystal may have lost at 300 K. Another order, even of nearly the same energy, can halve or double a heavy mass.", "Values are capped at 50 mₑ. A heavier mass is only rough, and the interpolation's noise can make it far too light.", "Coordinates of k are in the reciprocal axes of the conventional cell.", "The remaining notes are on the crystal's structure and ground state.", "r²SCAN can choose the wrong magnetic order, or give one to a crystal that really has none."], "caution": "Some of these results are doubtful; see the notes after them.", "structure": {"cell": {"a": 6.904, "b": 10.875, "c": 7.952, "beta": 90.02}, "sites": [["La", "4f", 0.2384, 0.0008, 0.1304], ["La", "4f", 0.2498, 0.5033, 0.6202], ["Cu", "2e", 0.1093, 0.25, 0.8376], ["Cu", "2e", 0.1104, 0.25, 0.4139], ["Cu", "2e", 0.5403, 0.25, 0.6335], ["Mo", "2e", 0.5816, 0.25, 0.1214], ["O", "2e", 0.2577, 0.25, 0.6259], ["O", "2e", 0.3175, 0.25, 0.1237], ["O", "2e", 0.7132, 0.25, 0.3192], ["O", "2e", 0.7132, 0.25, 0.9233], ["O", "4f", 0.0823, 0.0839, 0.8714], ["O", "4f", 0.0844, 0.0851, 0.3787], ["O", "4f", 0.4155, 0.5847, 0.3727], ["O", "4f", 0.4181, 0.5752, 0.8778]], "relaxed_in": "r²SCAN", "starting_structure": "a measured one from the Crystallography Open Database"}, "values": {"electron_mass_mₑ": 5.4, "electron_masses_by_direction_mₑ": {"normal to the ab plane": 2.8, "along a": 5.2, "along b": "over 50"}, "electron_density_of_states_mass_mₑ": 4.9, "effective_density_of_conduction_states_at_300_K_per_cm3": 2.8e+20, "conduction_bottom_at": "zone-boundary point k = (0.5, 0, 0)", "distance_to_the_next_conduction_band_of_its_spin_eV": 0.16, "hole_mass_mₑ": 11, "hole_masses_by_direction_mₑ": {"along b": 6.6, "along c": 8.8, "along a": "over 50"}, "hole_density_of_states_mass_mₑ": 6.7, "effective_density_of_valence_states_at_300_K_per_cm3": 4.4e+20, "valence_top_at": "zone-boundary point k = (0.5, 0.5, 0)", "distance_to_the_next_valence_band_of_its_spin_eV": 0.06}, "ground_state": {"method": "r²SCAN", "program": "dft", "energy_above_hull_meV_per_atom": 21, "magnetic_order": "antiferromagnetic", "kind_of_order_is_decided_in_this_method": false}, "notes_on_the_results": {"notes": ["The conduction band comes within 0.02 eV of its bottom at the zone-boundary point k = (0.5, 0.5, 0) too.", "Electrons, whose edge lies at the zone-boundary point k = (0.5, 0, 0): 2.78 mₑ normal to the ab plane, 5.21 along a and 300 along b, with a harmonic mean of 5.40. Their band comes within 0.02 eV of that edge at the zone-boundary point k = (0.5, 0.5, 0), where the gap counts as direct. Their density-of-states mass, with all bands and valleys, is 4.95 mₑ. At the edge's own wavevector, the next band of its spin lies 0.28 eV higher. Among the states within 0.1 eV of the edge, that vertical distance falls to about 0.16 eV.", "Holes, whose edge lies at the zone-boundary point k = (0.5, 0.5, 0): 6.60 mₑ along b, 8.85 along c and 60 along a, with a harmonic mean of 10.7. Their density-of-states mass, with all bands and valleys, is 6.75 mₑ. At the edge's own wavevector, the next band of its spin lies 0.29 eV lower. Among the states within 0.1 eV of the edge, that vertical distance falls to about 0.06 eV.", "The gap of these bands, 0.94 eV, is well under HSE06's, 3.00, but HSE06 can overstate the gaps of such compounds, so either may be the nearer.", "The remaining notes are on the crystal's structure and ground state.", "The crystal's relaxation began in space group Pm with 40 atoms in the primitive cell, and ended within 0.03 Å of the higher symmetry of space group P2_1/m.", "The magnetic order is undecided, since the lowest states are too close to rank with confidence.", "A non-collinear magnetic order, of which none was calculated, is likely to be lower.", "Without a U, the gap in r²SCAN of a compound with moments on an open d shell can be several times too narrow."]}, "run_times": {"this_property": ["r²SCAN single point with band energies, 7 runs (40 atoms, 72 k-points, spin-polarised): from 2.0 min (bands at 32 k-points) to 5.1 min (bands at 199 k-points) on 16 vCPUs (AMD EPYC), summing to 27 min.", "BoltzTraP2, band interpolation and Boltzmann transport (40 atoms, 22 bands, 235 irreducible k-points): 5 s on 4 vCPUs (AMD EPYC).", "Together these used 7.2 vCPU-hours."]}}